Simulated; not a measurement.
{"material": "amorphous La₂Hf₂O₇", "defect": "Pb in place of Hf", "method": "These results are calculated by density functional theory, in the hybrid HSE06 unless a key names another functional. The film is modelled by 6 periodic cells, with no surface, which were chosen from 8 for a low energy and a wide gap. First the learned potential PET-MAD-S 1.6 quenched them from the melt at about 80 K/ps, with springs to keep hot anions from pairing. r²SCAN then aged each by keeping whichever of over 100 local disturbances lowered it, and r²SCAN+rVV10 relaxed it to zero stress. Plain r²SCAN then relaxed its atoms once more. Each site is a random Hf atom of a cell. The film only relaxes about the defect, and isn't melted or annealed with it, so an impurity that was there during growth may be bonded otherwise. Our plane-wave PAW DFT code relaxed each charge at fixed volume and spin, first in r²SCAN (500 eV) from distorted starts and from the neighbouring charges' structures, and then in HSE06 (450 eV) from the best of those, at Γ. Spin–orbit coupling and zero-point motion are left out. Charged cells have Kumagai and Oba's correction, and vertical levels that of Gake et al., both in our own code, with the film's dielectric constants from perturbation theory in r²SCAN, at Γ in one to three of its cells.", "known_error": "In our tests, mostly on vacancies, H and main-group guests in oxides and nitrides, a site's thermodynamic level in HSE06 moved by 0.05 eV in VASP at the same structures (root mean square), by 0.2 in a cell four times as large, and by 0.2 with 60% more starts, which moved a mean of six sites by 0.1. Most hardly moved, and a few by 1 eV or more. Those starts moved HSE06's vertical levels by 0.4 eV, and formation energies in both HSE06 and r²SCAN by 0.2, apart from two sites in Si₃N₄. Where we compared them, HSE06's gaps of such cells lay from about 1.5 eV under measured ones (SiO₂ and AlN) to about 1 over (Nb₂O₅), so whether a level near an edge is in a real film's gap isn't settled.", "check_against_measurements": "In HSE06, eleven vertical levels in amorphous oxides were 0.9 eV from measured absorption, photoemission and detrapping energies (root mean square), which misses our bar of 0.6, though an absorption also has the attraction that these leave out. The error in a change was 1.2 eV, against 2.1 for predicting none. HSE06's thermodynamic levels in two silicate glasses failed against redox potentials in melts: under 80% of pairs were in order, and changes were worse than predicting none. A melt compensates each charge and these cells don't, and the errors follow the defect's charge, by about 1 eV for each unit.", "definitions": "A level is the Fermi level at which two relaxed charges are equal in energy, whatever barrier lies between them. A vertical level keeps the atoms of its first charge, and has no attraction between electron and hole. Each method's edges are its own highest filled and lowest empty levels of the same cell with nothing added. They can be tail states, and they and the film's own traps can lie on the miscoordinated atoms that a fast quench leaves. U is the level at which a charge gains an electron less that at which it loses one. It is given only at sites where every carrier is on or beside the defect, and the spin on the Pb changes in both steps with no bond between anions made or broken, so its mean needn't be the difference of the mean levels. A carrier counts as spread if under about half of it lies in a sphere of 15 atoms' volume. So small a cell can't hold a shallow, hydrogen-like state. A state with no unpaired electron is spin-restricted. Each method has its own state of each charge, which is the lowest that it found, except that one with a spread carrier has to be 0.7 eV lower to count, and one with a carrier trapped elsewhere 0.5 eV. Charges that weren't tried can be lower, as the film itself can trap further carriers. A bond is any contact within 0.45 Å of the covalent radii's sum that no third atom bridges at over 80°. Formation energies have the Fermi level at the method's own valence edge, and exchange atoms with fcc Pb and hcp Hf. They leave out what the glass itself gained, where undoing the defect shows a gain. If the Pb held all the change, its formal valence would be the charge plus 4. An atom's spin or share is that in its Voronoi cell.", "charges_tried": ["+1", "0", "−1", "−2"], "site": "6 of 6", "place_angstrom": [9.45, 5.46, 1.8], "bonds_of_the_Hf_that_was_there_in_r2scan": "O at 1.88, O at 2.04, O at 2.09, O at 2.10, O at 2.11 Å", "the_host_cells_atoms_by_number_of_bonds_in_r2scan": {"Hf": {"5": 4, "6": 14, "7": 2}, "La": {"6": 4, "7": 9, "8": 5, "9": 2}, "O": {"2": 1, "3": 21, "4": 42, "5": 6}}, "structure_before_relaxing_made_from_the_r2scan_host": {"lattice_angstrom": [[11.973, 0.012, -0.016], [0.012, 11.508, 0.212], [-0.016, 0.212, 11.864]], "positions_angstrom": {"Hf1": [10.9, 8.78, 0.99], "Hf2": [3.92, 0.86, 1.84], "Hf3": [9.27, 10.2, 3.89], "Hf4": [8.65, 1.18, 5.83], "Hf5": [4.25, 6.59, 11.87], "Hf6": [7.17, 8.14, 1.82], "Hf7": [6.09, 4.37, 1.38], "Hf8": [9.15, 7.22, 5.05], "Hf9": [11.03, 8.84, 9.64], "Hf10": [0.16, 7.12, 3.67], "Hf11": [0.61, 10.91, 2.6], "Hf12": [4.72, 2.57, 11.09], "Hf13": [8.32, 10.14, 11.08], "Hf14": [2.32, 0.95, 8.49], "Hf15": [7.51, 0.7, 1.78], "Hf16": [5.43, 7.11, 8.13], "Hf17": [0.5, 5.85, 0.44], "Hf18": [10.63, 4.83, 9.7], "Hf19": [2.55, 6.43, 5.72], "La20": [7.87, 6.75, 10.68], "La21": [3.52, 3.91, 7.59], "La22": [8.17, 9.4, 7.57], "La23": [10.73, 2.1, 3.0], "La24": [4.81, 10.02, 10.86], "La25": [6.11, 0.85, 8.06], "La26": [2.03, 1.14, 5.18], "La27": [2.38, 4.13, 2.82], "La28": [5.77, 9.95, 4.69], "La29": [3.11, 8.36, 2.64], "La30": [7.88, 4.62, 7.47], "La31": [3.19, 9.53, 7.08], "La32": [0.95, 2.59, 11.42], "La33": [10.92, 1.36, 8.3], "La34": [1.48, 6.65, 9.14], "La35": [11.65, 9.63, 6.37], "La36": [8.36, 2.73, 11.12], "La37": [5.54, 2.18, 4.71], "La38": [11.76, 4.17, 5.85], "La39": [5.72, 6.07, 4.36], "O40": [1.28, 5.56, 4.44], "O41": [7.33, 2.75, 6.08], "O42": [3.36, 7.13, 7.6], "O43": [3.71, 10.76, 5.29], "O44": [0.57, 4.78, 10.4], "O45": [0.65, 4.05, 1.26], "O46": [6.18, 4.0, 3.33], "O47": [9.81, 8.0, 6.74], "O48": [10.39, 4.13, 7.82], "O49": [10.37, 5.54, 11.78], "O50": [1.6, 6.52, 2.13], "O51": [5.59, 8.24, 2.98], "O52": [10.62, 2.73, 10.26], "O53": [3.95, 7.62, 4.88], "O54": [0.37, 1.1, 1.44], "O55": [0.27, 11.3, 4.45], "O56": [4.21, 1.91, 6.73], "O57": [7.97, 4.56, 0.73], "O58": [7.68, 6.02, 5.65], "O59": [5.67, 0.47, 2.84], "O60": [3.89, 11.07, 8.88], "O61": [7.95, 8.91, 4.85], "O62": [5.5, 5.18, 7.59], "O63": [4.57, 0.56, 11.78], "O64": [6.98, 10.54, 9.57], "O65": [6.76, 0.09, 5.89], "O66": [8.96, 8.67, 9.75], "O67": [10.04, 4.19, 3.05], "O68": [8.24, 6.74, 2.93], "O69": [0.88, 0.83, 9.75], "O70": [9.0, 8.17, 0.66], "O71": [8.63, 1.03, 7.84], "O72": [10.56, 8.61, 4.11], "O73": [3.9, 8.3, 0.52], "O74": [3.51, 2.04, 3.46], "O75": [5.0, 4.6, 11.41], "O76": [1.57, 5.28, 7.17], "O77": [6.25, 2.41, 9.78], "O78": [0.03, 8.04, 11.41], "O79": [7.87, 0.39, 11.73], "O80": [1.45, 2.37, 7.29], "O81": [3.27, 2.47, 9.64], "O82": [7.38, 6.99, 8.41], "O83": [0.79, 8.71, 8.48], "O84": [0.81, 2.84, 4.17], "O85": [2.38, 6.3, 11.37], "O86": [0.66, 8.92, 2.25], "O87": [4.34, 5.53, 1.93], "O88": [7.73, 10.12, 2.48], "O89": [8.55, 4.74, 9.77], "O90": [3.21, 2.45, 0.76], "O91": [10.98, 6.78, 9.23], "O92": [10.46, 10.18, 11.24], "O93": [8.55, 0.73, 3.67], "O94": [9.59, 10.79, 5.82], "O95": [1.53, 11.2, 7.26], "O96": [5.04, 7.38, 10.07], "O97": [10.53, 10.5, 2.21], "O98": [6.37, 6.52, 0.77], "O99": [2.69, 10.86, 2.4], "O100": [8.95, 1.99, 1.43], "O101": [11.03, 6.82, 1.89], "O102": [10.78, 6.1, 4.76], "O103": [10.59, 10.38, 8.38], "O104": [6.18, 2.34, 0.9], "O105": [5.63, 8.85, 7.11], "O106": [10.41, 2.08, 5.74], "O107": [6.72, 9.26, 11.9], "O108": [1.3, 8.08, 5.16], "O109": [3.8, 4.85, 5.26], "Pb110": [9.45, 5.46, 1.8]}}, "gap_in_hse06_ev": 5.37, "gap_in_r2scan_ev": 4.3, "levels": [{"charges": "+1/0", "above_valence_edge_in_hse06_ev": 0.82, "below_conduction_edge_in_hse06_ev": 4.55, "above_valence_edge_in_r2scan_ev": 0.21, "notes_on_hse06": ["Here the spin changes on the atoms beside the Pb, and hardly on the Pb itself."]}, {"charges": "0/−1", "above_valence_edge_in_hse06_ev": 2.62, "below_conduction_edge_in_hse06_ev": 2.75, "above_valence_edge_in_r2scan_ev": 1.75}, {"charges": "−1/−2", "above_valence_edge_in_hse06_ev": 1.08, "below_conduction_edge_in_hse06_ev": 4.29, "above_valence_edge_in_r2scan_ev": 0.45}, {"charges": "0/−2", "above_valence_edge_in_hse06_ev": 1.85, "below_conduction_edge_in_hse06_ev": 3.52, "above_valence_edge_in_r2scan_ev": 1.1}], "vertical_levels": [{"from_charge": "+1", "to_charge": "0", "above_valence_edge_in_hse06_ev": 2.44, "below_conduction_edge_in_hse06_ev": 2.93}, {"from_charge": "0", "to_charge": "−1", "above_valence_edge_in_hse06_ev": 4.24, "below_conduction_edge_in_hse06_ev": 1.13}, {"from_charge": "−1", "to_charge": "0", "above_valence_edge_in_hse06_ev": 0.88, "below_conduction_edge_in_hse06_ev": 4.49}, {"from_charge": "−1", "to_charge": "−2", "above_valence_edge_in_hse06_ev": 3.21, "below_conduction_edge_in_hse06_ev": 2.16}, {"from_charge": "−2", "to_charge": "−1", "above_valence_edge_in_hse06_ev": 0.15, "below_conduction_edge_in_hse06_ev": 5.21}], "u_by_charge_in_hse06_ev": {"−1": -1.54}, "states_in_hse06": [{"charge": "+1", "unpaired_electrons": 1, "carriers": "on or beside the defect", "lowest_of_the_charges_tried_at_fermi_levels": "below 0.82 eV", "formation_energy_in_r2scan_ev": 8.1, "correction_included_in_hse06_ev": 0.02, "bonds_of_the_added_Pb": "O at 2.07, O at 2.09, O at 2.13, O at 2.13, O at 2.15 Å", "atoms_with_most_spin": [{"atom": "O67", "spin": 0.63, "from_the_added_atom_angstrom": 2.1, "bonds": "Pb at 2.07, La at 2.39 Å"}, {"atom": "O102", "spin": 0.34, "from_the_added_atom_angstrom": 3.1, "bonds": "Hf at 2.06, Hf at 2.12, La at 2.54 Å"}], "other_minima": [{"uncorrected_energy_over_this_in_hse06_ev": -0.4, "unpaired_electrons": 1, "carriers": "some trapped elsewhere in the film"}], "unpaired_electrons_tried_in_either_method": [1], "starts": {"HSE06": 4, "r²SCAN": 16}, "largest_force_ev_per_angstrom": 0.025, "relaxed_positions_of_atoms_that_moved_over_0.15_angstrom": {"O67": [9.91, 4.26, 3.42], "O100": [8.96, 2.13, 1.51], "O102": [10.67, 5.93, 4.56]}}, {"charge": "0", "unpaired_electrons": 0, "lowest_of_the_charges_tried_at_fermi_levels": "above 0.82 eV and below 1.85 eV", "formation_energy_in_r2scan_ev": 8.32, "bonds_of_the_added_Pb": "O at 1.99, O at 2.11, O at 2.16, O at 2.17, O at 2.19 Å", "unpaired_electrons_tried_in_either_method": [0], "starts": {"HSE06": 1, "r²SCAN": 23}, "largest_force_ev_per_angstrom": 0.025, "relaxed_positions_of_atoms_that_moved_over_0.15_angstrom": {"O67": [10.0, 4.07, 3.32], "Pb110": [9.47, 5.32, 1.86]}}, {"charge": "−1", "unpaired_electrons": 1, "carriers": "on or beside the defect", "formation_energy_in_r2scan_ev": 10.07, "correction_included_in_hse06_ev": 0.1, "bonds_of_the_added_Pb": "O at 2.20, O at 2.29, O at 2.32, O at 2.36 Å", "atoms_with_most_spin": [{"atom": "O67", "spin": 0.41, "from_the_added_atom_angstrom": 2.2, "bonds": "Pb at 2.20, La at 2.23, La at 2.63 Å"}, {"atom": "Pb110", "spin": 0.22}, {"atom": "O57", "spin": 0.11, "from_the_added_atom_angstrom": 2.3, "bonds": "Hf at 1.99, Pb at 2.29, La at 2.44, La at 2.56 Å"}], "other_minima": [{"uncorrected_energy_over_this_in_hse06_ev": -0.42, "unpaired_electrons": 1, "carriers": "some trapped elsewhere in the film"}], "unpaired_electrons_tried_in_either_method": [1], "starts": {"HSE06": 2, "r²SCAN": 17}, "largest_force_ev_per_angstrom": 0.046, "relaxed_positions_of_atoms_that_moved_over_0.15_angstrom": {"La20": [8.14, 6.65, 10.84], "La23": [10.8, 1.95, 3.01], "La38": [11.63, 4.15, 5.76], "O48": [10.33, 4.25, 7.72], "O49": [10.36, 5.62, 11.59], "O58": [7.59, 6.13, 5.75], "O67": [9.83, 3.76, 3.89], "O68": [8.1, 6.8, 3.05], "O70": [8.95, 8.31, 0.7], "O82": [7.33, 6.97, 8.61], "O96": [4.74, 7.47, 10.02], "O102": [10.69, 6.1, 4.64], "O106": [10.54, 1.91, 5.96], "Pb110": [9.44, 5.11, 2.2]}}, {"charge": "−2", "unpaired_electrons": 0, "carriers": "on or beside the defect", "lowest_of_the_charges_tried_at_fermi_levels": "above 1.85 eV", "formation_energy_in_r2scan_ev": 10.52, "correction_included_in_hse06_ev": 0.21, "bonds_of_the_added_Pb": "O at 2.29, O at 2.36, O at 2.36, O at 2.46 Å", "unpaired_electrons_tried_in_either_method": [0, 2], "starts": {"HSE06": 2, "r²SCAN": 32}, "largest_force_ev_per_angstrom": 0.04, "relaxed_positions_of_atoms_that_moved_over_0.15_angstrom": {"Hf5": [4.22, 6.5, 11.72], "Hf14": [2.31, 1.11, 8.46], "Hf16": [5.5, 7.17, 7.96], "La20": [7.73, 6.71, 10.64], "La21": [3.62, 4.08, 7.7], "La24": [4.91, 9.99, 10.68], "La29": [3.13, 8.3, 2.38], "La30": [7.91, 4.49, 7.39], "La31": [3.28, 9.59, 7.28], "La37": [5.27, 2.69, 4.74], "La39": [5.81, 6.36, 4.41], "O41": [7.06, 2.5, 6.13], "O43": [3.86, 10.82, 5.51], "O45": [0.43, 4.05, 1.31], "O46": [6.25, 4.19, 3.33], "O47": [9.93, 7.97, 6.65], "O49": [10.3, 5.63, 11.64], "O51": [5.56, 8.43, 2.96], "O53": [3.66, 7.29, 4.33], "O56": [3.97, 2.01, 6.84], "O57": [7.79, 4.55, 0.46], "O58": [5.7, 8.05, 6.12], "O59": [5.68, 0.62, 2.96], "O60": [3.88, 11.39, 8.98], "O64": [7.28, 10.76, 9.55], "O65": [7.04, -0.29, 6.18], "O67": [7.87, 5.85, 5.61], "O68": [8.09, 6.88, 3.01], "O70": [9.0, 8.43, 0.8], "O71": [8.77, 1.33, 7.79], "O73": [3.9, 8.25, 0.26], "O79": [7.98, 0.43, 11.86], "O80": [1.13, 2.32, 7.24], "O81": [3.15, 2.65, 9.68], "O82": [7.45, 7.08, 8.31], "O87": [4.21, 5.43, 1.79], "O94": [9.78, 10.9, 5.74], "O96": [5.21, 6.87, 10.02], "O100": [8.89, 2.2, 1.56], "O102": [10.69, 5.91, 4.47], "O105": [5.14, 9.12, 8.53], "O106": [10.09, 2.42, 5.3], "O108": [1.18, 7.96, 5.24], "Pb110": [9.44, 5.12, 1.94]}}]}